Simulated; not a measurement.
{"formula": "K3Au3Bi2", "space_group": "R-3m", "property": "relaxed structure and formation energy", "method": {"name": "r²SCAN+rVV10", "program": "dft"}, "notes": ["A learned potential took the relaxation's first steps, and DFT finished it. No distortion of lower symmetry was looked for, except any that an order of spins or orbitals brings, so the crystal may be unstable against one.", "The values with spin–orbit coupling rest on a further run, with no atom moved. All the others leave it out. In our tests on four compounds of Pb, formation energies lay 0.12 eV per atom below measured enthalpies on average without the coupling, and 0.03 below with it.", "The hull is built from a list of measured and predicted phases of these elements, in the same method. Most of those were relaxed by a learned potential and then loosely by DFT, which in a few left the potential's cell as it was.", "In our tests the cohesive energies of 22 transition metals missed by 0.4 eV per atom on average, and a compound carries its elements' errors in proportion.", "Without spin–orbit coupling, which lowers free atoms of Tl, Pb, Bi and Po, the cohesive energy is too high.", "A label such as K1 counts that element's sites, in the structure's order.", "The formation energy is relative to bcc K, fcc Au and rhombohedral Bi.", "Our list of phases has no other structure of this formula, so none was compared.", "Its two gaps alone don't show whether spin–orbit coupling has inverted the bands.", "Without spin–orbit coupling, the gap in r²SCAN+rVV10 of a compound of Pb, Bi or Po can be far wider than the real one, as it is in PbTe and Bi₂Te₃.", "With spin–orbit coupling a gap in r²SCAN+rVV10 is usually too narrow, unless the bands are inverted, so it needn't be nearer the real one than the gap without."], "values": {"formation_energy_eV_per_atom": -0.407, "energy_above_hull_meV_per_atom": 0, "cohesive_energy_eV_per_atom": 2.82, "band_gap_eV": 0.95, "gap_is_direct": true, "least_direct_gap_eV": 0.95, "density_g_per_cm3": 7.78, "volume_Å3_per_atom": 30.04, "magnetic_order": "none", "formation_energy_with_spin_orbit_eV_per_atom": -0.379, "band_gap_with_spin_orbit_eV": 0.52, "least_direct_gap_with_spin_orbit_eV": 0.52, "dimensions_of_bonding": 3, "is_polar": false, "nearest_neighbours_Å": {"Au–Bi": 2.78, "K–K": 3.38, "K–Bi": 3.5}, "neighbours": {"K1": "6 Bi at 3.87 Å, 6 K at 4.06 Å and 6 Au at 4.07 Å", "K2": "4 K (1 at 3.38 and 3 at 4.06 Å), 4 Bi (1 at 3.50 and 3 at 3.58 Å) and 6 Au at 3.51 Å", "Au": "2 Bi at 2.78 Å (180° apart), 4 Au at 3.08 Å and 6 K (4 at 3.51 and 2 at 4.07 Å)", "Bi": "3 Au at 2.78 Å and 7 K (1 at 3.50, 3 at 3.58 and 3 at 3.87 Å)"}, "lowest_mixture_of_other_formulas": [{"formula": "K2Au3Bi2", "space_group": "C2/m", "share_of_atoms": 0.477, "formation_energy_eV_per_atom": -0.319, "structure_is_by_analogy": true}, {"formula": "K2AuBi", "space_group": "Cmcm", "share_of_atoms": 0.455, "formation_energy_eV_per_atom": -0.488, "structure_is_from": "the Materials Project"}, {"formula": "KAu5", "space_group": "P6/mmm", "share_of_atoms": 0.068, "formation_energy_eV_per_atom": -0.206, "structure_is_from": "the Materials Project"}], "energy_above_that_mixture_meV_per_atom": -19}, "structure": {"cell": {"a": 6.153, "c": 21.991}, "sites": [["K", "3a", 0, 0, 0], ["K", "6c", 0, 0, 0.4231], ["Au", "9d", 0.5, 0, 0.5], ["Bi", "6c", 0, 0, 0.2637]], "relaxed_in": "r²SCAN+rVV10", "before_relaxation": {"source": "a calculated one, made by putting other elements into a structure from the Materials Project or the Crystallography Open Database and relaxing it with the learned potential PET-OMat", "space_group": "R-3m", "cell": {"a": 6.418, "c": 22.145}, "sites": [["K", "3a", 0, 0, 0], ["K", "6c", 0, 0, 0.4223], ["Au", "9d", 0.5, 0, 0.5], ["Bi", "6c", 0, 0, 0.2611]]}}, "notes_on_the_results": {"notes": ["The relaxed crystal is itself among the listed phases, one built by analogy with a form of K₃Au₃Sb₂.", "No moments survive from a start with parallel spins.", "The band gap is direct, at the zone-boundary point k = (0, 0, 1.5). Here k is in the reciprocal axes of the conventional cell."], "on_the_method": {"known_error": "On compounds with a large volume per atom in our tests, it missed measured formation enthalpies by 0.06 eV per atom and volumes by 1.7% on average. Its competing phases and elements may have used any of our builds. Put on one zero, their energies agreed within 0.13 meV per atom in nine of ten, but about one magnetic run in fifty ended in another state."}}, "run_times": {"relaxation_and_ground_state": ["The learned potential PET-MAD, first guess at the structure, which DFT may not use (8 atoms): 14 s on 4 vCPUs (AMD EPYC).", "r²SCAN+rVV10 single point, 3 runs (8 atoms): from 5 s (4×4×4 k-mesh) to 11 s (196 k-points) on 4 vCPUs (AMD EPYC), summing to 24 s.", "r²SCAN+rVV10 relaxation (8 atoms, 49 k-points, 5 steps): 13 s on 4 vCPUs (Intel Xeon).", "r²SCAN+rVV10 single point with band energies (8 atoms, 108 k-points, bands at 90 k-points): 9 s on 16 vCPUs (AMD EPYC).", "r²SCAN+rVV10 single point with band energies (8 atoms, 108 k-points, bands at 37 k-points): 17 s on 4 vCPUs (Intel Xeon).", "r²SCAN+rVV10+SOC single point with band energies, 2 runs (8 atoms, 4×4×4 k-mesh): 7 s (bands at 8 k-points) and 8 s (with a search for the band edges over many further k-points) on 16 vCPUs (AMD EPYC).", "Together these used 11 vCPU-minutes."]}}